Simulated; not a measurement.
{"formula": "SrCa3(CO3)4", "space_group": "R32", "property": "electronic permittivity and Born charges", "method": {"name": "HSE06 perturbation theory, with the ions held, on the structure from r²SCAN", "program": "dft", "known_error": "In our tests of HSE06 on 19 crystals without moments, the electronic permittivity was typically 2% from the measured one, and at worst 35% too low."}, "notes": ["The indices and the reflectance, at normal incidence, hold well below the gap and above the vibrations, and the polarisability is by Clausius and Mossotti's relation. A single permittivity is a mean over directions, and the single index and the reflectance follow from the mean electronic permittivity. The principal indices are listed lowest first, and the birefringence is their spread.", "Tensors have x along a and y in the plane of a and b, and a Born tensor is that of the atom at its site's listed position, with a row for each direction of the field. An element's sites are numbered in the structure's order.", "The remaining notes are on the crystal's structure and ground state.", "The gap in r²SCAN is typically 20 to 30% too narrow, by our tests."], "caution": "Some of these results are doubtful; see the notes after them.", "structure": {"cell": {"a": 10.159, "c": 8.736}, "sites": [["Sr", "3a", 0, 0, 0], ["Ca", "9d", 0.5324, 0, 0], ["C", "3b", 0, 0, 0.5], ["C", "9e", 0.466, 0, 0.5], ["O", "9e", 0.5929, 0, 0.5], ["O", "9e", 0.8735, 0, 0.5], ["O", "18f", 0.0072, 0.2064, 0.8262]], "relaxed_in": "r²SCAN", "starting_structure": "a calculated one from the Alexandria database"}, "values": {"electronic_permittivity": 2.5, "refractive_index": 1.58, "principal_refractive_indices": [1.473, 1.631, 1.631], "birefringence": 0.158, "reflectance_below_the_gap": 0.051, "electronic_polarisability_Å3_per_formula_unit": 20.7, "electronic_permittivity_tensor": [[2.66, 0, 0], [0, 2.66, 0], [0, 0, 2.17]], "born_charges_e": [{"site": "Sr", "mean": 2.45, "tensor": [[2.48, 0, 0], [0, 2.48, 0], [0, 0, 2.4]]}, {"site": "Ca", "mean": 2.47, "tensor": [[2.52, 0, 0], [0, 2.5, 0], [0, 0.02, 2.4]]}, {"site": "C1", "mean": 2.31, "tensor": [[3.29, 0, 0], [0, 3.29, 0], [0, 0, 0.35]]}, {"site": "C2", "mean": 2.27, "tensor": [[3.2, 0, 0], [0, 3.25, 0.16], [0, 0.13, 0.37]]}, {"site": "O1", "mean": -1.61, "tensor": [[-2.66, 0, 0], [0, -1.23, -0.15], [0, -0.15, -0.93]]}, {"site": "O2", "mean": -1.59, "tensor": [[-2.69, 0, 0], [0, -1.17, -0.21], [0, -0.17, -0.93]]}, {"site": "O3", "mean": -1.57, "tensor": [[-1.54, -0.61, -0.22], [-0.6, -2.24, -0.03], [-0.23, 0.01, -0.92]]}]}, "ground_state": {"method": "r²SCAN", "program": "dft", "energy_above_hull_meV_per_atom": 19, "magnetic_order": "none"}, "notes_on_the_results": {"notes": ["The structure's stability wasn't tested in HSE06. In r²SCAN a vibration at Γ is imaginary, at 46i cm⁻¹."]}, "run_times": {"this_property": ["HSE06 single point (20 atoms, 3×3×3 k-mesh): 18 s on 16 vCPUs (AMD EPYC).", "HSE06 DFPT permittivity and Born charges with their ground state (20 atoms, 3×3×3 k-mesh, further k-points of its own for the field's response): 60 s on 16 vCPUs (AMD EPYC).", "Together these used 21 vCPU-minutes."]}}